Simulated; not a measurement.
{"formula": "Ca2CeThAs4", "space_group": "P2/m", "property": "Bader charges", "method": {"name": "r²SCAN+rVV10, with Bader's analysis of the density", "program": "our DFT code", "known_error": "In our tests on over 100 crystals, our DFT code's and VASP's mean charges of an element differed by 0.01 e in the median, and by about 0.3 e at most, in perchlorates, where our DFT code's match a calculation with all the electrons."}, "notes": ["Sites are numbered by element in the order of the structure's list, and are given only where an element's atoms differ by 0.05 e or more.", "A Bader charge is not an oxidation state: in a salt it's usually smaller, and in an alloy it also counts how the atoms share the space.", "Our own script averages the atoms' charges, and gives any maximum of the density on a bond between two like atoms of a non-metal or metalloid to those atoms.", "The values leave out spin–orbit coupling.", "The remaining notes are on the crystal's structure and ground state.", "r²SCAN leaves the 4f electron of trivalent Ce at the Fermi level, which can make an insulator a metal. A partly filled 4f shell has several states in r²SCAN, and a calculation can end in one that is up to 0.1 eV per atom above the lowest."], "caution": "The crystal's structure or ground state is in some doubt; see the notes after the results.", "structure": {"cell": {"a": 7.257, "b": 4.256, "c": 7.369, "beta": 109.79}, "sites": [["Ca", "1a", 0, 0, 0], ["Ca", "1f", 0, 0.5, 0.5], ["Ce", "1e", 0.5, 0.5, 0], ["Th", "1g", 0.5, 0, 0.5], ["As", "2m", 0.2632, 0, 0.7581], ["As", "2n", 0.2599, 0.5, 0.2498]], "relaxed_in": "r²SCAN+rVV10", "starting_structure": "a calculated one from the Alexandria database"}, "values": {"mean_charges_e": {"Ca": 1.45, "Ce": 1.67, "Th": 2.01, "As": -1.64}, "charges_of_unlike_sites_e": {"As1": -1.61, "As2": -1.67}, "mean_basin_volumes_Å3": {"Ca": 14.4, "Ce": 20.5, "Th": 22.9, "As": 35.5}}, "ground_state": {"method": "r²SCAN+rVV10", "program": "our DFT code", "energy_above_hull_meV_per_atom": 1, "magnetic_order": "none"}, "notes_on_the_results": {"notes": ["The remaining notes are on the crystal's structure and ground state.", "At its size, the gap in r²SCAN+rVV10 is typically 20 to 40% too narrow, by our tests, and can be under half the real one.", "Its Ce comes out tetravalent, with no moment, which is doubtful in a compound without N, O, F or Cl: in our tests Ce was trivalent in all 30 such compounds that had a gap and a measured structure, though most of their formulas ask for that. So the real crystal, if it exists, may have moments on Ce, and then a narrower gap or none, whatever the method's usual error."]}, "run_times": {"this_property": ["Our DFT code, r²SCAN+rVV10 single point with Bader charges (8 atoms, 200 k-points): 62 s on 4 vCPUs (Intel Xeon)."]}}